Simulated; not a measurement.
{"material": "amorphous SiO₂/largely crystalline HfO₂ with an oxide layer of 50% V and 50% Zr", "family": "dipole layers between amorphous silica and largely crystalline hafnia", "design": {"dopant": "V", "codopant": "Zr", "share": 50}, "added_cations_1e14_per_cm2": {"V": 3.63, "Zr": 3.63}, "method": "Learned potentials made this structure. NEP89 quenched the two films, and PET-MAD relaxed them, and then, with every mass set to 25 u, melted the middle of the stack at 5000 K, held it at 3200 K for 4.5 ps, cooled it to 1400 K in 9 ps and then to 100 K, and relaxed it. r²SCAN at 500 eV (PAW, Γ point, dipole correction) then relaxed it for up to 12 steps, towards 0.12 eV/Å. Atoms tagged 0 stayed where the potentials put them, and those tagged 2 moved as one body. The undoped stacks' and crystalline oxides' values were calculated beforehand in the DFT code, with the same PAW files. A threshold shift is the vacuum step of a blank, which is the same stack with a layer of HfO₂, less this stack's.", "check_against_measurements": "This method missed its check: for six elements, differences between mean shifts were 0.32 V off, where 0.25 was allowed and predicting no change gives 0.44. That supports a large change's direction, and not its size. The other quantities are unchecked. No measured shift was compared for V. No measured shift was compared for Zr.", "limits": "There is no silicon channel, gate metal or fixed charge, and the layer was put at the interface by hand. The potentials have no explicit long-range electrostatics. PET-MAD's energies favour large dipoles more than r²SCAN's do, so it probably exaggerates differences between layers. The slab's free faces can set its gap. The melt's height is fixed by an assumed volume for each oxide, which the added thickness mostly repeats.", "note": "This is one small glass. Its step scatters from glass to glass by 0.6 to 1.2 V, depending on the layer, so only the mean of many is a prediction. A state's shares are as the DFT code divides it among the atoms, and another division would give other shares.", "zero_of_the_shifts": "The blank only adds HfO₂ to HfO₂, which should shift nothing, yet its vacuum step lies 0.26 ± 0.05 V from that of the stack with no layer, for an unknown cause. So the zero of these shifts is unsure by about that much, and those from the blank were mostly more negative than the measured ones. This layer's mean shift is negative from the blank and positive from the stack with no layer, so the calculation doesn't show which way it moves a threshold.", "threshold_shift_of_all_cells_V": {"mean": -0.211, "standard_error": 0.069, "cells": 127, "mean_from_the_stack_with_no_layer": 0.052}, "r2SCAN": {"vacuum_step_hafnia_less_silica_eV": -1.867, "slab_gap_eV": 2.111, "highest_filled_state_shares": {"O": 0.93, "Si": 0.01, "Hf": 0.02, "Zr": 0.02, "V": 0.03}, "lowest_empty_state_shares": {"O": 0.26, "Si": 0.0, "Hf": 0.03, "Zr": 0.0, "V": 0.71}, "threshold_shift_V": 0.323, "largest_force_left_eV_per_angstrom": 0.051, "dopants": {"V": {"effective_coordination_number": 3.96, "oxygen_bond_angstrom": 1.732, "share_of_its_oxygens_on_Si": 0.17, "share_of_its_oxygens_on_Hf": 0.61}, "Zr": {"effective_coordination_number": 5.21, "oxygen_bond_angstrom": 2.068, "share_of_its_oxygens_on_Si": 0.32, "share_of_its_oxygens_on_Hf": 0.55}}, "Si_O_Si_bridges": 43, "oxygens_on_one_Si": 10, "O_O_bonds": 0}, "structure_from_the_learned_potentials": {"cell_angstrom": [10.5, 10.5, 30.0], "elements": "O Si Si Si O O O Si O O O O O O O Si O O Si Si O O Si O O Si O O Si O Si O Si O Si O O O Si O O O O O Si Si O O O Si O O O O Si O O Si O O O O O Si O Si O Si Si Si O O O O O Hf O Hf O O Hf Hf Hf Hf Hf O O O Hf O O O O Hf O Hf O O O O O O O O O O O O O Hf O Hf Hf O Hf Hf O O O O Hf Hf O O O Hf O O Hf O Hf Hf Hf O O O Hf O O O O Hf O O O O O Zr O O O O O V O O O Zr Zr O O O O O V O O V V Zr", "tags": "11101010011010101100010010001110100001111110111101101010100001010011101011112111111121212122222122121222122212212221111121112221112222112212212111111111111111111111111111", "positions_angstrom": [[3.932, 8.391, 16.17], [6.665, 9.492, 10.711], [1.198, 7.025, 14.972], [6.634, 8.382, 7.676], [5.263, 9.054, 11.381], [3.826, 2.789, 8.991], [9.114, 6.365, 10.793], [9.465, 2.589, 8.444], [0.504, 2.255, 7.98], [0.431, 10.408, 17.394], [0.597, 8.13, 10.856], [0.215, 10.23, 7.938], [7.798, 8.57, 11.407], [9.564, 5.928, 6.257], [6.867, 0.572, 11.127], [0.152, 10.073, 6.302], [10.489, 3.345, 11.512], [6.926, 3.31, 11.113], [8.408, 1.641, 6.007], [4.251, 2.934, 7.452], [5.741, 6.997, 7.678], [8.661, 3.563, 17.515], [5.97, 5.375, 7.599], [7.142, 5.053, 6.535], [6.673, 6.056, 11.368], [5.689, 0.572, 6.269], [8.088, 7.968, 7.133], [10.138, 7.206, 8.567], [10.331, 1.823, 11.007], [1.496, 4.689, 13.161], [6.231, 4.705, 10.624], [8.391, 1.663, 7.642], [3.864, 3.165, 10.553], [6.766, 9.087, 9.118], [2.854, 0.858, 6.315], [1.548, 0.157, 5.643], [4.211, 0.313, 5.599], [1.057, 1.042, 10.18], [0.006, 6.807, 10.115], [5.574, 0.031, 16.093], [4.642, 4.555, 10.873], [10.238, 10.415, 14.74], [2.401, 3.392, 11.077], [4.683, 4.481, 7.152], [10.468, 9.574, 16.117], [1.458, 8.363, 12.206], [10.287, 6.29, 15.393], [9.166, 2.028, 9.916], [3.076, 2.492, 6.39], [6.227, 1.956, 11.711], [1.028, 5.587, 10.514], [6.43, 4.784, 9.035], [7.173, 5.659, 19.01], [9.149, 4.119, 8.048], [7.955, 6.984, 11.709], [2.651, 0.53, 7.925], [0.937, 7.431, 13.423], [9.586, 7.378, 7.034], [9.504, 0.503, 5.609], [8.792, 3.213, 5.608], [6.974, 1.133, 5.419], [4.65, 1.962, 11.314], [6.045, 9.573, 6.764], [4.363, 8.571, 12.63], [5.433, 1.809, 7.306], [8.686, 4.574, 6.554], [9.881, 0.937, 12.281], [0.463, 0.491, 13.419], [1.231, 4.372, 11.614], [1.196, 0.878, 8.559], [6.298, 2.238, 13.348], [10.424, 8.464, 6.136], [2.854, 0.384, 16.066], [1.275, 10.37, 20.126], [2.591, 6.221, 15.255], [7.021, 9.587, 17.056], [10.172, 1.338, 22.766], [3.17, 4.067, 20.406], [5.014, 7.972, 20.831], [6.493, 0.382, 18.798], [4.845, 1.475, 19.315], [10.375, 3.606, 20.466], [10.17, 9.262, 20.42], [6.592, 9.409, 20.373], [6.672, 5.117, 24.155], [1.548, 2.674, 20.997], [4.923, 9.069, 24.519], [5.001, 2.76, 20.932], [4.924, 7.701, 23.049], [1.806, 2.662, 16.612], [3.168, 3.867, 22.569], [6.672, 6.585, 22.76], [10.175, 3.866, 22.572], [10.172, 5.116, 24.158], [3.17, 1.338, 22.764], [8.386, 1.684, 18.656], [4.919, 3.82, 24.519], [1.425, 9.066, 24.521], [8.264, 7.973, 20.877], [10.171, 6.586, 22.764], [9.984, 7.71, 19.11], [1.424, 3.819, 24.531], [1.421, 1.009, 24.581], [8.422, 1.012, 24.58], [6.376, 8.341, 18.637], [8.418, 6.264, 24.578], [6.679, 3.865, 22.572], [4.923, 1.01, 24.573], [6.477, 3.021, 18.786], [4.922, 2.451, 23.048], [6.679, 9.114, 22.566], [1.71, 1.338, 18.029], [1.421, 7.701, 23.046], [1.421, 6.262, 24.579], [8.423, 7.703, 23.047], [6.738, 4.409, 17.139], [6.581, 7.899, 15.79], [3.07, 7.945, 18.965], [10.409, 2.189, 18.964], [1.409, 7.894, 20.908], [10.172, 10.363, 24.152], [3.054, 9.41, 20.35], [5.249, 5.834, 17.267], [8.186, 5.623, 16.407], [3.174, 6.586, 22.764], [6.674, 10.366, 24.151], [10.174, 9.115, 22.565], [4.102, 9.806, 13.7], [6.664, 4.148, 20.536], [8.605, 10.466, 20.023], [1.421, 2.454, 23.055], [8.424, 2.455, 23.053], [3.171, 10.362, 24.151], [8.427, 3.82, 24.53], [3.377, 0.213, 18.716], [1.384, 5.12, 20.646], [3.171, 5.115, 24.156], [6.676, 1.337, 22.761], [1.372, 9.877, 12.716], [4.924, 6.263, 24.581], [8.425, 9.069, 24.522], [4.759, 6.778, 19.093], [3.171, 9.114, 22.564], [3.259, 2.723, 18.934], [8.256, 5.468, 21.211], [5.974, 2.742, 16.165], [10.269, 3.716, 15.314], [1.8, 3.356, 14.738], [3.906, 3.295, 14.459], [8.263, 6.878, 13.276], [8.411, 2.826, 20.754], [1.39, 1.759, 13.76], [8.267, 0.659, 17.044], [4.057, 9.958, 15.483], [8.992, 8.802, 16.3], [6.03, 4.922, 14.889], [3.006, 8.07, 11.916], [1.355, 6.53, 19.229], [4.64, 6.692, 15.378], [4.93, 7.35, 13.532], [0.709, 5.154, 17.447], [1.09, 8.406, 15.854], [3.105, 5.509, 18.913], [4.87, 0.027, 20.749], [8.563, 6.4, 19.849], [9.838, 5.322, 19.378], [4.982, 5.273, 20.49], [9.866, 4.696, 16.576], [5.561, 3.266, 14.611], [8.344, 7.19, 15.173]]}, "structure_after_r2SCAN": {"cell_angstrom": [10.5, 10.5, 30.0], "elements": "O Si Si Si O O O Si O O O O O O O Si O O Si Si O O Si O O Si O O Si O Si O Si O Si O O O Si O O O O O Si Si O O O Si O O O O Si O O Si O O O O O Si O Si O Si Si Si O O O O O Hf O Hf O O Hf Hf Hf Hf Hf O O O Hf O O O O Hf O Hf O O O O O O O O O O O O O Hf O Hf Hf O Hf Hf O O O O Hf Hf O O O Hf O O Hf O Hf Hf Hf O O O Hf O O O O Hf O O O O O Zr O O O O O V O O O Zr Zr O O O O O V O O V V Zr", "tags": "11101010011010101100010010001110100001111110111101101010100001010011101011112111111121212122222122121222122212212221111121112221112222112212212111111111111111111111111111", "positions_angstrom": [[4.1, 8.231, 16.102], [6.711, 9.451, 10.7], [1.337, 6.882, 14.895], [6.634, 8.382, 7.676], [5.307, 9.014, 11.352], [3.826, 2.789, 8.991], [9.103, 6.288, 10.708], [9.465, 2.589, 8.444], [0.504, 2.255, 7.98], [0.551, 10.205, 17.372], [0.622, 8.032, 10.829], [0.215, 10.23, 7.938], [7.834, 8.514, 11.396], [9.564, 5.928, 6.257], [6.927, 0.528, 11.087], [0.152, 10.073, 6.302], [10.498, 3.28, 11.57], [6.941, 3.284, 11.096], [8.408, 1.641, 6.007], [4.251, 2.934, 7.452], [5.741, 6.997, 7.678], [8.779, 3.397, 17.414], [5.97, 5.375, 7.599], [7.142, 5.053, 6.535], [6.673, 6.028, 11.359], [5.689, 0.572, 6.269], [8.088, 7.968, 7.133], [10.138, 7.206, 8.567], [10.337, 1.777, 11.014], [1.548, 4.618, 13.163], [6.233, 4.677, 10.618], [8.391, 1.663, 7.642], [3.879, 3.122, 10.555], [6.766, 9.087, 9.118], [2.854, 0.858, 6.315], [1.548, 0.157, 5.643], [4.211, 0.313, 5.599], [1.063, 1.022, 10.178], [0.016, 6.727, 10.08], [5.712, -0.114, 15.954], [4.652, 4.508, 10.898], [10.412, 10.289, 14.703], [2.414, 3.322, 11.084], [4.683, 4.481, 7.152], [10.615, 9.413, 16.056], [1.53, 8.259, 12.14], [10.443, 6.125, 15.32], [9.181, 2.029, 9.921], [3.076, 2.492, 6.39], [6.27, 1.901, 11.652], [1.022, 5.498, 10.501], [6.43, 4.784, 9.035], [7.325, 5.52, 18.874], [9.149, 4.119, 8.048], [7.986, 6.921, 11.659], [2.651, 0.53, 7.925], [1.035, 7.335, 13.369], [9.586, 7.378, 7.034], [9.504, 0.503, 5.609], [8.792, 3.213, 5.608], [6.974, 1.133, 5.419], [4.689, 1.912, 11.282], [6.045, 9.573, 6.764], [4.417, 8.446, 12.56], [5.433, 1.809, 7.306], [8.686, 4.574, 6.554], [9.924, 0.846, 12.275], [0.56, 0.384, 13.352], [1.246, 4.3, 11.618], [1.196, 0.878, 8.559], [6.381, 2.084, 13.297], [10.424, 8.464, 6.136], [2.969, 0.217, 16.025], [1.427, 10.243, 20.031], [2.745, 6.106, 15.167], [7.159, 9.444, 16.915], [10.308, 1.205, 22.611], [3.303, 3.925, 20.252], [5.13, 7.84, 20.684], [6.639, 0.244, 18.664], [4.985, 1.327, 19.182], [10.494, 3.475, 20.315], [10.325, 9.116, 20.262], [6.741, 9.276, 20.228], [6.808, 4.984, 24.0], [1.673, 2.55, 20.844], [5.059, 8.936, 24.364], [5.135, 2.627, 20.786], [5.059, 7.568, 22.894], [1.861, 2.471, 16.52], [3.303, 3.733, 22.414], [6.807, 6.451, 22.605], [10.311, 3.733, 22.417], [10.307, 4.982, 24.002], [3.305, 1.204, 22.608], [8.517, 1.533, 18.524], [5.054, 3.686, 24.364], [1.56, 8.932, 24.366], [8.408, 7.818, 20.732], [10.306, 6.452, 22.609], [10.116, 7.551, 18.963], [1.559, 3.685, 24.376], [1.556, 0.875, 24.426], [8.557, 0.879, 24.425], [6.517, 8.201, 18.504], [8.554, 6.13, 24.423], [6.814, 3.731, 22.416], [5.058, 0.877, 24.418], [6.59, 2.886, 18.656], [5.058, 2.318, 22.893], [6.815, 8.981, 22.41], [1.832, 1.166, 17.955], [1.557, 7.567, 22.891], [1.556, 6.129, 24.423], [8.558, 7.569, 22.892], [6.866, 4.259, 17.021], [6.737, 7.741, 15.674], [3.197, 7.795, 18.818], [10.532, 2.029, 18.849], [1.544, 7.755, 20.754], [10.307, 10.229, 23.997], [3.204, 9.256, 20.213], [5.395, 5.689, 17.15], [8.324, 5.442, 16.281], [3.309, 6.453, 22.609], [6.81, 10.232, 23.996], [10.31, 8.981, 22.41], [4.124, 9.652, 13.65], [6.807, 4.013, 20.392], [8.734, 10.302, 19.904], [1.557, 2.32, 22.9], [8.559, 2.322, 22.898], [3.306, 10.228, 23.995], [8.562, 3.687, 24.375], [3.525, 0.05, 18.607], [1.504, 4.982, 20.478], [3.306, 4.981, 24.0], [6.811, 1.203, 22.606], [1.45, 9.782, 12.614], [5.059, 6.129, 24.426], [8.561, 8.935, 24.367], [4.891, 6.64, 18.956], [3.307, 8.98, 22.409], [3.386, 2.566, 18.8], [8.438, 5.313, 21.07], [6.072, 2.588, 16.091], [10.333, 3.546, 15.216], [1.892, 3.229, 14.679], [3.996, 3.166, 14.4], [8.382, 6.764, 13.198], [8.53, 2.678, 20.61], [1.503, 1.649, 13.668], [8.413, 0.507, 16.916], [4.169, 9.798, 15.42], [9.138, 8.646, 16.211], [6.151, 4.758, 14.782], [3.071, 7.934, 11.835], [1.5, 6.377, 19.059], [4.793, 6.535, 15.261], [5.036, 7.23, 13.43], [0.899, 4.959, 17.305], [1.238, 8.247, 15.804], [3.252, 5.355, 18.766], [5.025, -0.108, 20.623], [8.721, 6.252, 19.701], [9.954, 5.155, 19.161], [5.127, 5.135, 20.338], [9.997, 4.522, 16.493], [5.65, 3.109, 14.539], [8.51, 7.033, 15.089]]}, "run_times": ["melt and quench of 2 cells with the learned potential PET-MAD, 64 runs (170 atoms): 2,926 to 6,431 s each on 4 vCPUs (AMD EPYC, Intel Xeon).", "r²SCAN relaxation, 128 runs (170 atoms): 110 to 1,240 s each on 16 vCPUs (AMD EPYC, Intel Xeon).", "HSE06 single point, 3 runs (170 atoms): 637 to 2,384 s each on 16 vCPUs (AMD EPYC, Intel Xeon)."]}